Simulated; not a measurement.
{"formula": "Ba4In2Te2Se5", "space_group": "P4/mbm", "property": "point defect", "of": {"defect": "Nd on In's site"}, "method": {"name": "HSE06 supercell at one k-point, with the atoms held where r²SCAN+rVV10 left them after a search in PBEsol, and corrected for its size, with the 4f electrons of Nd held in the core, as many as Nd³⁺ has", "program": "VASP 6.6.1, with our DFT code for the band gap and the permittivities, and pydefect 0.10.1 for the correction", "known_error": "This sort of defect wasn't checked systematically, but donors' levels deeper than 0.1 eV were 0.3 eV from measured ones on average, and anion vacancies' 0.5 eV; any level at which the 4f shell of Nd gains or loses an electron is missing, and so is any charge that needs one; it binds localised holes less deeply than our study in r²SCAN, by up to 2 eV in the widest gaps."}, "notes": ["Charges from +2 to −2 were calculated, in a supercell of 52 atoms whose images lie 12.2 Å apart. There, at one mean-value k-point, away from Γ, VASP relaxed 17 defect structures with PBEsol, and then, with r²SCAN+rVV10, the best at each charge that the defect held. A relaxation stops, often at its first step in the second functional, once it is predicted to gain under 4 meV more in the first or 8 meV in the second, and that gain is counted. One that runs out of steps may have up to 50 meV left. The size correction (after Kumagai and Oba) uses a static permittivity of 13.3 to 14.2 by axis.", "The 4f electrons of Nd are held in the core, so any band edge, level or trapping that they would bring is left out.", "An electron that might trap itself beside it wasn't sought. Only the nearest neighbours are listed, so longer bonds may be left out.", "The remaining notes are on the crystal's structure and ground state.", "The gap in r²SCAN+rVV10 is typically 20 to 30% too narrow, by our tests.", "With spin–orbit coupling a gap in r²SCAN+rVV10 is usually too narrow, so it needn't be nearer the real one than the gap without."], "caution": "Some of these results are doubtful; see the notes after them.", "structure": {"cell": {"a": 8.605, "c": 11.338}, "sites": [["Ba", "4e", 0, 0, 0.2867], ["Ba", "4g", 0.155, 0.655, 0], ["In", "4f", 0, 0.5, 0.345], ["Te", "4h", 0.1815, 0.6815, 0.5], ["Se", "2a", 0, 0, 0], ["Se", "8k", 0.3408, 0.8408, 0.1977]], "relaxed_in": "r²SCAN+rVV10", "starting_structure": "a calculated one from the Materials Project"}, "values": {"host_band_gap_eV": 2.67, "stable_charges": null, "transition_levels": [{"charges": "0/-2", "above_valence_band_eV": null, "below_conduction_band_eV": null}]}, "ground_state": {"method": "r²SCAN+rVV10", "program": "our DFT code", "energy_above_hull_meV_per_atom": 0, "magnetic_order": "none"}, "notes_on_the_results": {"notes": ["VASP then ran HSE06 on five of the defect's structures and on the perfect cell, with the atoms held. Those are the states that were stable in r²SCAN or might become so, and the hybrid hasn't tested any other charge. The valence-band top is the perfect cell's highest level, moved by r²SCAN's step from its k-point to the true top, and the gap of 2.7 eV is HSE06's by our DFT code. These values leave out spin–orbit coupling, which narrows the ground state's gap by 0.14 eV.", "The study in r²SCAN has these doubts. At a charge of −2, but for the move of the conduction-band bottom to HSE06's, electrons are bound hardly more deeply than in the perfect crystal, if at all, and may lie on the host. So that charge isn't counted. Whether a charge more negative than 0 is stable isn't known, since that turns on an energy that this method can't give. The hybrid ran only on its structures, so a level beside a charge of −2 isn't settled here either.", "As the Fermi level rises through the gap, the defect's charge seems to go from 0 to −2. (0/−2) isn't settled, and came out 2.26 eV above the valence-band top and 0.41 eV below the conduction-band bottom. It takes more than one electron at once (negative U), and there the charge −1 lies 0.22 eV higher. No positive state was found to be stable in the gap (though the crossing (+1/0) lies only 0.05 eV inside the valence band).", "Counting from the valence-band top, the study from r²SCAN+rVV10's energies, in the same gap, has (+1/0) at 0.16 eV; (0/−2) at 2.18 eV. That study's energy at a charge of +1 isn't plain r²SCAN's, whose self-interaction tends to spread a carrier. The trapped hole's energy is taken from its orbital, as calculated in the same structure without that carrier. Not all of that study's levels are settled.", "At a charge of 0, it has 2 Se at 2.72 Å and 2 Te at 3.03 Å, where In had 2 Se at 2.56 Å and 2 Te at 2.82 Å. At a charge of −2, it has 2 Se at 2.82 Å, 4 Te at 3.06 to 3.49 Å and 1 In at 3.35 Å, where In had 2 Se at 2.56 Å, 2 Te at 2.82 Å and 1 In at 3.51 Å.", "HSE06 often makes so wide a gap too narrow, by a few tenths of an eV or, in the widest, by over 2 eV, so levels may lie further from one edge or both than is given, and one just inside the true gap may be missed.", "The remaining notes are on the crystal's structure and ground state.", "The ground state's band edges weren't searched for again with spin–orbit coupling, so its gap with that may be too wide."]}, "run_times": {"this_property": ["Our DFT code, r²SCAN single point, 2 runs (26 atoms): 15 s (18 k-points) and 37 s (54 k-points) on 4 vCPUs (Intel Xeon 6975P-C).", "Our DFT code, r²SCAN single point with band energies, 3 runs (26 atoms, 18 k-points): from 27 s (bands at 4 k-points) to 97 s (bands at 16 k-points) on 4 vCPUs, summing to 2.8 min.", "Our DFT code, r²SCAN single point with band energies (26 atoms, 18 k-points, bands at 25 k-points): 4 s on one H100 GPU.", "Our DFT code, HSE06 single point with band energies (26 atoms, 18 k-points, bands at 3 k-points): 3.9 min on 32 vCPUs (AMD EPYC).", "Our DFT code, r²SCAN single point with band energies (26 atoms, 32 k-points, bands at 4 k-points): 33 s on 4 vCPUs (Intel Xeon 6975P-C).", "Our DFT code, r²SCAN DFPT Γ-point phonons, permittivity and Born charges with their ground state (26 atoms, 36 k-points, further k-points of its own for the field's response): 2.1 min on 16 vCPUs (AMD EPYC).", "pydefect, finite-size charge corrections, 27 runs: 2 to 5 s each on 4 vCPUs (AMD EPYC), summing to 70 s.", "Its runs, timed or not, include those on the perfect crystal, and the semilocal search for the defect's structures."]}}